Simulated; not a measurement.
{"formula": "RbInS2", "space_group": "C2/c", "property": "relaxed structure and ground state", "method": {"name": "r²SCAN+rVV10", "program": "dft", "in_general": "The crystal is relaxed with density functional theory in a plane-wave PAW code, using r²SCAN+rVV10, with spin. That is r²SCAN, a meta-GGA functional, with the nonlocal rVV10 term for dispersion forces. DFT starts from a learned potential's guess (PET-MAD or PET-OMat) where that lies near the starting structure, and from the starting structure too where the guess goes far. A few collinear magnetic orders are tried wherever a moment survives, and the relaxation keeps the starting symmetry unless such an order lowers it. All this is at 0 K, for perfectly ordered crystals, without zero-point energy, spin–orbit coupling or a Hubbard U."}, "structure": {"cell": {"a": 11.079, "b": 11.079, "c": 15.595, "beta": 100.26}, "sites": [["Rb", "8f", 0.035, 0.1876, 0.3874], ["Rb", "8f", 0.2156, 0.4384, 0.1133], ["In", "8f", 0.1017, 0.1882, 0.6594], ["In", "8f", 0.1469, 0.4367, 0.8408], ["S", "4e", 0, 0.428, 0.25], ["S", "4e", 0, 0.9471, 0.25], ["S", "8f", 0.0467, 0.3129, 0.9391], ["S", "8f", 0.2031, 0.0627, 0.5623], ["S", "8f", 0.2404, 0.1878, 0.2495]], "relaxed_in": "r²SCAN+rVV10", "starting_structure": "a measured one from the Crystallography Open Database", "before_relaxation": {"space_group": "C2/c", "cell": {"a": 11.065, "b": 11.064, "c": 15.58, "beta": 100.24}, "sites": [["Rb", "8f", 0.0349, 0.1875, 0.3878], ["Rb", "8f", 0.2155, 0.4381, 0.1122], ["In", "8f", 0.1018, 0.1883, 0.6598], ["In", "8f", 0.1467, 0.4367, 0.8404], ["S", "4e", 0, 0.4285, 0.25], ["S", "4e", 0, 0.9464, 0.25], ["S", "8f", 0.0467, 0.3128, 0.938], ["S", "8f", 0.2034, 0.0625, 0.5638], ["S", "8f", 0.2412, 0.1878, 0.2498]]}}, "values": {"volume_Å3_per_atom": 29.43, "density_g_per_cm3": 3.73, "formation_energy_eV_per_atom": -1.177, "cohesive_energy_eV_per_atom": 3.58, "band_gap_eV": 2.69, "least_direct_gap_eV": 2.69, "magnetic_order": "none"}, "measured": ["Measured at an unlisted temperature: a = 11.065 Å, b = 11.064 Å, c = 15.580 Å and β = 100.24° (Huang et al., Journal of Solid State Chemistry 178, 2128, 2005; COD 1535651). The relaxed volume is 0.3% larger. In the measured cell, the relaxed fractional coordinates put every atom within 0.03 Å of its measured place."], "notes_on_the_results": {"notes": ["Relaxed RbInS₂: space group C2/c, 32 atoms in the primitive cell, 29.43 Å³ per atom, 3.73 g/cm³", "Neighbours: Rb1 has 8 S (6 at 3.31 to 3.40 and 2 at 3.98 to 4.00 Å) and 2 Rb at 3.91 and 3.93 Å. Rb2 has 8 S (6 at 3.32 to 3.48 and 2 at 3.98 to 4.02 Å), 2 Rb at 3.91 and 3.93 Å and 2 In at 4.01 Å. In1 and In2 have 4 S at 2.46 to 2.47 Å [InS₄ tetrahedron, angles 105 to 112°]. S1, S2 and S5 have 2 In at 2.47 Å (105° apart) and 4 Rb at 3.40 to 3.48 Å. S3 and S4 have 2 In at 2.46 to 2.47 Å (104 to 106° apart) and 4 Rb (2 at 3.31 to 3.33 and 2 at 3.98 to 4.02 Å). The shortest In–In distance is 3.89 Å.", "Formation energy: −1.177 eV per atom, from bcc Rb (space group Im-3m), fcc In (space group Fm-3m) and orthorhombic S₈ (space group Fddd).", "Magnetism: no moments survive from a start with parallel spins.", "Band gap (r²SCAN+rVV10): 2.69 eV, direct, at Γ. The valence bands are as high at a point near k = (0.13, 0.13, −0.04), to within 0.01 eV. Here k is in the reciprocal axes of the conventional cell."]}, "run_times": {"this_calculation": ["The learned potential PET-MAD, first guess at the structure, which DFT may not use (32 atoms): 13 s on 4 vCPUs (AMD EPYC).", "r²SCAN+rVV10 single point, 2 runs (32 atoms): 16 s (48 k-points) and 18 s (12 k-points, spin-polarised) on 16 vCPUs.", "r²SCAN+rVV10 relaxation (32 atoms, 12 k-points, 5 steps): 12 s on 16 vCPUs (AMD EPYC).", "r²SCAN+rVV10 single point with band energies, 5 runs (32 atoms, 12 k-points): from 7 s (bands at 6 k-points) to 45 s (bands at 15 k-points) on 16 vCPUs, summing to 2.0 min.", "Together these used 46 vCPU-minutes."]}}